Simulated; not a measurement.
{"formula": "Ca3(PO4)2", "space_group": "R-3m", "property": "point defect", "of": {"defect": "interstitial Ca"}, "method": {"name": "r²SCAN supercell at one k-point, searched from several starting structures in PBEsol, corrected for its size, and set against HSE06's band edges", "program": "VASP 6.6.1, with our DFT code for the band edges and the permittivity, and pydefect 0.10.1 for the correction"}, "notes": ["Charges from +2 to −2 were calculated, in a supercell of 78 atoms whose images lie 10.1 Å apart. There, at one mean-value k-point, away from Γ, VASP relaxed eleven defect structures with PBEsol, and then, with r²SCAN, the best at each charge that the defect held. A relaxation stops, often at its first step in the second functional, once it is predicted to gain under 4 meV more in the first or 8 meV in the second, and that gain is counted. One that runs out of steps may have up to 50 meV left. The size correction (after Kumagai and Oba) uses a static permittivity of 9 to 35 by axis.", "Only its likeliest places were calculated, so a lower one may have been missed. Only the nearest neighbours are listed, so longer bonds may be left out.", "The remaining notes are on the crystal's structure and ground state.", "The measured crystal that matches it was made under high pressure, and may be only metastable at normal pressure.", "A real form can lie above another if it is made at high pressure or temperature. DFT can also misrank two forms, as r²SCAN puts rutile above anatase, and hcp Co above bcc.", "The gap in r²SCAN is typically 20 to 30% too narrow, by our tests."], "caution": "Some of these results are doubtful; see the notes after them.", "structure": {"cell": {"a": 5.245, "c": 18.638}, "sites": [["Ca", "3a", 0, 0, 0], ["Ca", "6c", 0, 0, 0.2032], ["P", "6c", 0, 0, 0.4051], ["O", "6c", 0, 0, 0.3233], ["O", "18h", 0.1602, 0.8398, 0.567]], "relaxed_in": "r²SCAN", "starting_structure": "a measured one from the Crystallography Open Database"}, "values": {"stable_charges": null, "transition_levels": null, "formation_energy_with_fermi_level_at_valence_band_top_eV": null, "formation_energy_with_fermi_level_in_mid_gap_eV": null}, "ground_state": {"method": "r²SCAN", "program": "our DFT code", "energy_above_hull_meV_per_atom": 15, "magnetic_order": "none"}, "notes_on_the_results": {"notes": ["The band edges are HSE06's, by our DFT code, 7.5 eV apart. Aligned by the mean electrostatic potential, HSE06's valence-band top lies 0.82 eV below r²SCAN's, and its conduction-band bottom 0.34 eV above r²SCAN's, whose gap is 6.32 eV with the supercell's settings. Unless it is said below, a deep level stays put while those edges move, so its depth changes by that edge's shift.", "The defect's levels aren't settled, since at a charge of −2 the whole cell rearranged. Started from the same rearrangement, the perfect supercell gains nothing that matters in PBEsol, so the rearrangement is the defect's own, and reaches too far for this cell.", "The study goes on without counting those runs of the defect, so none of the numbers below is settled. As the Fermi level rises through the gap, the defect's charge goes from +2 to 0, then −1. (+2/0) lies 5.47 eV above the valence-band top and 2.01 eV below the conduction-band bottom. It takes more than one electron at once (negative U), and there the charge +1 lies 0.78 eV higher. (0/−1) lies 6.81 eV above the valence-band top and 0.67 eV below the conduction-band bottom.", "At a charge of +2, it has 7 O at 2.17 to 2.59 Å and 1 Ca at 2.46 Å, and one Ca atom has moved 1.2 Å away from it. At a charge of 0, it has 6 O at 2.12 to 2.49 Å, 1 Ca at 2.56 Å and 1 P at 2.58 Å, and 3 O atoms have moved 1.0 to 1.2 Å off their sites. At a charge of −1, with one unpaired electron and 36% of the atoms' spin on one Ca, it has 6 O at 2.14 to 2.51 Å, 1 P at 2.43 Å and 1 Ca at 2.54 Å, and 3 O atoms have moved 1.0 to 1.2 Å off their sites.", "Formation energy, not settled: 4.94 eV with the Fermi level in mid-gap (−2.54 eV at the valence-band top and 7.73 eV at the conduction-band bottom), under the conditions of growth that favour the defect most, with a chemical potential, counted from the element at 0 K, of −2.92 eV for Ca, in equilibrium with solid Ca₁₀O(PO₄)₆ from the Materials Project and solid CaP₇ (structure by analogy). Under the conditions that favour it least, it costs 3.55 eV more. Where the energy is below zero, the defect would form until it had moved the Fermi level.", "At a charge of −1 the defect can capture a hole from the valence-band top, which frees 6.81 eV. Its luminescence isn't settled, since its levels aren't, so these numbers are only for information. The atoms then move, by 2.6 amu^½ Å in mass-weighted distance, and give 1.28 eV to phonons, so the emission peaks at 5.53 eV. Of that relaxation, 0.55 eV is the correction for the cell's size, mostly for the ions' polarisation beyond it. The motion and its forces are only those within the cell. By the forces that set off that motion, the phonons' mean energy is 74 meV, and so the Huang–Rhys factor is 17. That makes the band 0.73 eV wide at half its height in the cold, and 0.77 eV at 300 K. The two states' parabolas cross 6.0 eV up, which is the classical barrier to capture without light. Any error in HSE06's gap passes into these energies.", "At a charge of −2 at least one starting structure didn't settle, or rearranged the whole cell, and is left out. At a charge of −1 the defect has more electrons than its kind usually holds. The extra electrons may be trapped on the host's atoms beside it, and no run shows whether they would be lower if trapped far away.", "These further numbers aren't settled. Another state at a charge of −2 isn't counted, since the whole cell rearranged. If it is counted, then by r²SCAN's own states, at +2, +1, 0, −1 and −2, (0/−2) lies 1.44 eV below the conduction-band bottom.", "The remaining notes are on the crystal's structure and ground state.", "The crystal lies 15 meV per atom above another structure of this formula, one from the Materials Project in space group R3."], "on_the_method": {"known_error": "This sort of defect wasn't checked systematically, but donors' levels deeper than 0.1 eV were 0.4 eV from measured ones on average, and anion vacancies' 0.6 eV; formation energies were 0.5 eV off for Schottky and Frenkel pairs, nearly all in halides, and a like calculation of neutral oxygen vacancies was 0.8 eV off."}}, "run_times": {"this_property": ["Our DFT code, r²SCAN single point (13 atoms, 108 k-points): 6 s on 4 vCPUs (Intel Xeon).", "Our DFT code, HSE06 single point with band energies (13 atoms, 36 k-points, bands at 1 k-point): 14 s on 16 vCPUs (AMD EPYC).", "Our DFT code, r²SCAN single point with band energies (13 atoms, 196 k-points, bands at 4 k-points): 7 s on 4 vCPUs (Intel Xeon).", "Our DFT code, r²SCAN DFPT Γ-point phonons, permittivity and Born charges with their ground state (13 atoms, 108 k-points, further k-points of its own for the field's response): 18 s on 16 vCPUs (AMD EPYC).", "pydefect, finite-size charge corrections, 16 runs: 2 to 3 s each on 4 vCPUs, summing to 33 s.", "Its runs, timed or not, include those on the perfect crystal, and any on an element, but not those behind its hull of competing phases."]}}